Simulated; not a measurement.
{"formula": "CuBS2", "space_group": "I-42d", "property": "core-level shift in X-ray photoemission", "of": {"line": "B 1s", "reference": "ZrB₂, in space group 191"}, "method": {"name": "r²SCAN without spin–orbit coupling, with a core electron taken out of one atom in a supercell of 64 atoms, and the valence electrons relaxed (ΔSCF). Our own script subtracts the reference crystal's result", "program": "VASP 6.6.1, with our DFT code and pydefect 0.10.1 for a charged supercell's images", "known_error": "In our tests on 31 lines of mostly covalent crystals with a gap and no oxygen or halogen, it missed the measured shifts by 0.3 eV on average, usually too high, and by about 0.9 in diamond, AlN and ZnS, while in ionic oxides most shifts were about 1 eV too high."}, "notes": ["The hole leaves the supercell charged. The screening part includes a correction of +0.28 eV for its periodic images, with the electrons' permittivity of 7.6 to 7.9 that our DFT code gives in r²SCAN.", "Counted from the valence band's top, as the known error's measurements of such crystals are too, a shift tells as much of that top as of the atom's charge. Counted from the Fermi level, as most spectra are, the line would lie higher by up to that top's real distance from the conduction band. The top is r²SCAN's, whose error differs between kinds of state, so a small shift between two crystals with unlike tops may be the functional's.", "A positive shift is a higher binding energy than the reference's. The initial-state part is from the level's depth in the ground state, and the screening part is positive where the hole is screened less well than in the reference. Satellites, vibrations and surfaces are left out.", "The level's depth is from the crystal's own cell, and the screening part from two runs of the supercell with the same settings, with the hole and without. There the hole's atom is a species of its own, and the others may have softer PAW files.", "The reference was calculated at its measured structure.", "The remaining notes are on the crystal's structure and ground state.", "r²SCAN puts Cu's and Ag's filled d levels too high, so such a compound's gap is typically 0.6 to 1.1 eV too narrow, and can close."], "structure": {"cell": {"a": 4.988, "c": 9.042}, "sites": [["Cu", "4a", 0, 0, 0], ["B", "4b", 0, 0, 0.5], ["S", "8d", 0.303, 0.25, 0.125]], "relaxed_in": "r²SCAN", "starting_structure": "a calculated one from the Materials Project"}, "values": {"binding_energy_from_the_valence_band_top_eV": 190.15, "binding_energy_shift_eV": 2.25, "initial_state_part_eV": 1.92, "screening_part_eV": 0.33, "counted_from": "the valence band's top", "reference_counted_from": "the Fermi level"}, "ground_state": {"method": "r²SCAN", "program": "our DFT code", "energy_above_hull_meV_per_atom": 0, "magnetic_order": "none"}, "run_times": {"this_property": ["Our DFT code, r²SCAN DFPT permittivity and Born charges with their ground state (8 atoms, 200 k-points, further k-points of its own for the field's response): 10 s on 16 vCPUs (AMD EPYC).", "pydefect, image-charge correction: 2 s on 4 vCPUs (AMD EPYC).", "Its runs, timed or not, include those on its reference."]}}